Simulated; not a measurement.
{"formula": "Ni15CuSn4", "space_group": "P4/mmm", "property": "relaxed structure and formation energy", "method": {"name": "r²SCAN", "program": "dft", "known_error": "On magnetic metals in our tests, it missed measured formation enthalpies by 0.08 eV per atom and volumes by 2% on average. Its competing phases and elements may have used any of our builds. Put on one zero, their energies agreed within 0.13 meV per atom in nine of ten, but about one magnetic run in fifty ended in another state."}, "notes": ["A learned potential took the relaxation's first steps, and DFT finished it. No distortion of lower symmetry was looked for, except any that an order of spins or orbitals brings, so the crystal may be unstable against one.", "The values with spin–orbit coupling rest on a further run, with no atom moved and the spins started along c. All the others leave it out.", "The hull is built from a list of measured and predicted phases of these elements, in the same method. Most of those were relaxed by a learned potential and then loosely by DFT, which in a few left the potential's cell as it was.", "In our tests the cohesive energies of 22 transition metals missed by 0.4 eV per atom on average, and a compound carries its elements' errors in proportion.", "The states at the Fermi level are averaged over about 0.1 eV.", "A label such as Ni1 counts that element's sites, in the structure's order.", "The formation energy is relative to ferromagnetic fcc Ni, fcc Cu and grey Sn.", "Our list of phases has no other structure of this formula, so none was compared.", "r²SCAN puts grey tin, the reference for Sn, about 0.1 eV per atom too far below white tin, the metal (against the real difference in Mehl et al., arXiv:2010.07168). So a metal's formation energy can be about 0.1 eV too high for each Sn atom, as our fit to measured intermetallics also finds, with a wide scatter. That changes its energy above the hull only where elemental Sn is a competing phase.", "r²SCAN can give a metal moments that are too large, or that the real one lacks, and can choose the wrong order."], "caution": "Some of these results are doubtful; see the notes after them.", "structure": {"cell": {"a": 3.67, "c": 18.104}, "sites": [["Ni", "1a", 0, 0, 0], ["Ni", "2e", 0, 0.5, 0.5], ["Ni", "2g", 0, 0, 0.1944], ["Ni", "2g", 0, 0, 0.3978], ["Ni", "4i", 0, 0.5, 0.09], ["Ni", "4i", 0, 0.5, 0.2949], ["Cu", "1c", 0.5, 0.5, 0], ["Sn", "2h", 0.5, 0.5, 0.1914], ["Sn", "2h", 0.5, 0.5, 0.3974]], "relaxed_in": "r²SCAN", "before_relaxation": {"source": "a calculated one from the Alexandria database", "space_group": "P4/mmm", "cell": {"a": 3.715, "c": 18.304}, "sites": [["Ni", "1a", 0, 0, 0], ["Ni", "2e", 0, 0.5, 0.5], ["Ni", "2g", 0, 0, 0.1945], ["Ni", "2g", 0, 0, 0.398], ["Ni", "4i", 0, 0.5, 0.0904], ["Ni", "4i", 0, 0.5, 0.2951], ["Cu", "1c", 0.5, 0.5, 0], ["Sn", "2h", 0.5, 0.5, 0.1918], ["Sn", "2h", 0.5, 0.5, 0.3974]]}}, "values": {"formation_energy_eV_per_atom": -0.077, "energy_above_hull_meV_per_atom": 30, "cohesive_energy_eV_per_atom": 4.41, "band_gap_eV": 0.0, "states_at_fermi_level_per_eV_per_atom": 0.73, "unenhanced_sommerfeld_coefficient_mJ_per_K2_per_mol_of_atoms": 1.73, "density_g_per_cm3": 9.66, "volume_Å3_per_atom": 12.19, "magnetic_order": "ferromagnetic", "kind_of_order_is_decided_in_this_method": false, "net_moment_μB_per_formula_unit": 3.1, "formation_energy_with_spin_orbit_eV_per_atom": -0.077, "band_gap_with_spin_orbit_eV": 0.0, "states_at_fermi_level_with_spin_orbit_per_eV_per_atom": 0.73, "dimensions_of_bonding": 3, "is_polar": false, "nearest_neighbours_Å": {"Ni–Cu": 2.45, "Ni–Ni": 2.45, "Ni–Sn": 2.6}, "neighbours": {"Ni1": "8 Ni at 2.45 Å and 4 Cu at 2.60 Å [cuboctahedron]", "Ni2, Ni3, Ni4 and Ni6": "8 Ni at 2.58 to 2.63 Å and 4 Sn at 2.60 to 2.62 Å [cuboctahedron]", "Ni5": "8 Ni (2 at 2.45, 4 at 2.60 and 2 at 2.63 Å), 2 Cu at 2.45 Å and 2 Sn at 2.60 Å [cuboctahedron]", "Cu": "12 Ni (8 at 2.45 and 4 at 2.60 Å) [cuboctahedron]", "Sn1 and Sn2": "12 Ni at 2.60 to 2.62 Å [cuboctahedron]"}, "shortest_distances_of_other_pairs_Å": {"Cu–Sn": 3.47, "Cu–Cu": 3.67, "Sn–Sn": 3.67}, "lowest_mixture_of_other_formulas": [{"formula": "Ni3Sn2", "space_group": "Pnma", "share_of_atoms": 0.5, "formation_energy_eV_per_atom": -0.215, "structure_is_from": "the Materials Project"}, {"formula": "Ni", "share_of_atoms": 0.45}, {"formula": "Cu", "share_of_atoms": 0.05}], "energy_above_that_mixture_meV_per_atom": 30}, "notes_on_the_results": {"notes": ["The relaxed crystal is itself among the listed phases, one from Alexandria.", "The magnetic order is undecided, since the lowest states are too close to rank with confidence."]}, "run_times": {"relaxation_and_ground_state": ["The learned potential PET-OMat, first guess at the structure, which DFT may not use (20 atoms): 8 s on 4 vCPUs (AMD EPYC).", "r²SCAN single point, 2 runs (20 atoms): 35 s (256 k-points, light settings) and 39 s (36 k-points, spin-polarised) on 4 vCPUs (Intel Xeon).", "r²SCAN single point, 13 runs (spin-polarised): from 10 s (20 atoms, 256 k-points, light settings) to 6.3 min (40 atoms, 128 k-points, light settings) on 16 vCPUs, summing to 22 min.", "r²SCAN relaxation (20 atoms, 144 k-points, spin-polarised, 4 steps): 13 s on 16 vCPUs (AMD EPYC).", "r²SCAN single point, 3 runs (40 atoms, 128 k-points, spin-polarised, light settings): 20 to 41 min each on 32 vCPUs, summing to 84 min.", "r²SCAN single point (40 atoms, 128 k-points, spin-polarised, light settings): 16 min on 16 vCPUs (Intel Xeon).", "r²SCAN single point, with its SCF unconverged, 2 runs (40 atoms, 128 k-points, spin-polarised, light settings): 6.6 to 23 min each on 16 vCPUs.", "r²SCAN single point with band energies (20 atoms, 900 k-points, bands at 124 k-points, spin-polarised): 3.8 min on 16 vCPUs (Intel Xeon).", "r²SCAN single point with density of states (20 atoms, 98 k-points, 784-point k-mesh for the density of states, spin-polarised): 40 s on 16 vCPUs (Intel Xeon).", "r²SCAN+SOC single point with density of states (20 atoms, 98 k-points, 784-point k-mesh for the density of states): 75 s on 16 vCPUs (AMD EPYC).", "Together these used 65 vCPU-hours."]}}